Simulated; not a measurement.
{"formula": "La6Bi2Sb3Se", "space_group": "C2/m", "property": "surface energy and work function", "of": {"face": "(0 0 1)", "terminations": ["La, with Bi at 0.77 Å, La at 1.51 Å and Sb at 2.28 Å beneath it as cut", "Sb, with La at 0.77 Å and Se at 1.48 Å beneath it as cut"]}, "method": {"name": "r²SCAN+rVV10 on a slab", "program": "dft", "known_error": "In our r²SCAN tests, work functions were 0.2 eV too low on average and up to 0.7 (37 faces of 16 crystals), and five elements' mean surface energies within 21% of measurement; compounds' are untested."}, "notes": ["The surface stress is rough: in our test on one face of a metal, it went from 0.8 to 1.9 N/m with the mesh and the thickness.", "The cut breaks 6.5 La–Sb (3.22 to 3.24 Å), 4.4 La–Bi (3.26 Å) and 4.4 La–Se (3.22 Å) bonds per nm², for the two new faces together.", "The slab's two sides differ, so its energy and stress are their means, and any pair of numbers is in the order of the terminations.", "The slab is bare and stoichiometric. A learned potential (PET-OMat) chose its cut and starting positions, from which r²SCAN+rVV10 relaxed it, with its middle held. A reconstruction may have been missed, and no other thickness was tried.", "The values leave out spin–orbit coupling."], "values": {"mean_surface_energy_J_per_m2": 1.32, "work_function_eV": [2.99, 4.31], "mean_tensile_surface_stress_averaged_over_directions_N_per_m": 0.3, "outer_atoms_move_out_from_slab_middle_A": [{"La": -0.29}, {"Sb": -0.03}]}, "structure": {"cell": {"a": 19.998, "b": 4.59, "c": 9.192, "beta": 103.29}, "sites": [["La", "4i", 0.164, 0, 0.5786], ["La", "4i", 0.1656, 0, 0.086], ["La", "4i", 0.4981, 0, 0.7454], ["Bi", "4i", 0.3348, 0, 0.1688], ["Sb", "2a", 0, 0, 0], ["Sb", "4i", 0.3327, 0, 0.6651], ["Se", "2c", 0, 0, 0.5]], "relaxed_in": "r²SCAN+rVV10", "starting_structure": "a calculated one from the Alexandria database", "slab": {"atoms": 24, "thickness_A": 17.9, "surface_cell": {"a": 4.59, "b": 10.26, "gamma": 77.1}}}, "ground_state": {"method": "r²SCAN+rVV10", "program": "dft", "energy_above_hull_meV_per_atom": 8, "magnetic_order": "none"}, "notes_on_the_results": {"notes": ["Another cut of this face gives 1.21 J/m²."]}, "run_times": {"this_property": ["The learned potential PET-OMat, first guess at the structure, which DFT may not use (12 atoms): 9 s on 4 vCPUs (AMD EPYC).", "The learned potential PET-OMat, screening and relaxations of candidate slabs, 3 runs (at most 112 atoms): from 28 s (1 face) to 3.8 min (17 faces) on 16 vCPUs, summing to 5.0 min.", "r²SCAN+rVV10 relaxation in a fixed cell, 4 runs (cell with vacuum): from 39 s to 1.8 min (both of those: 24 atoms, 32 k-points, 4 steps) on 16 vCPUs, summing to 5.5 min.", "r²SCAN+rVV10 single point, 8 runs: from 49 s (12 atoms, 600 k-points) to 2.6 min (48 atoms, 30 k-points, cell with vacuum) on 16 vCPUs, summing to 12 min.", "Together these used 6.1 vCPU-hours.", "These runs were for 4 cuts of its faces together."]}}